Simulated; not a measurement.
{"formula": "In8Sn3", "space_group": "C2/m", "property": "Bader charges", "method": {"name": "r²SCAN, with Bader's analysis of the density", "program": "our DFT code", "known_error": "In our tests on over 100 crystals, our DFT code's and VASP's mean charges of an element differed by 0.01 e in the median, and by about 0.3 e at most, in perchlorates, where our DFT code's match a calculation with all the electrons."}, "notes": ["A Bader charge is not an oxidation state: in a salt it's usually smaller, and in an alloy it also counts how the atoms share the space.", "Our own script averages the atoms' charges, and gives any maximum of the density on a bond between two like atoms of a non-metal or metalloid to those atoms.", "Electrons between the atoms, as in an electride, count as an atom's unless the density has a maximum there.", "The values leave out spin–orbit coupling.", "The remaining notes are on the crystal's structure and ground state.", "r²SCAN puts grey tin, the reference for Sn, about 0.1 eV per atom too far below white tin, the metal (against the real difference in Mehl et al., arXiv:2010.07168). So a metal's formation energy can be about 0.1 eV too high for each Sn atom, as our fit to measured intermetallics also finds, with a wide scatter. That changes its energy above the hull only where elemental Sn is a competing phase."], "caution": "The crystal's structure or ground state is in some doubt; see the notes after the results.", "structure": {"cell": {"a": 10.237, "b": 4.458, "c": 13.722, "beta": 110.04}, "sites": [["In", "4i", 0.1802, 0, 0.2735], ["In", "4i", 0.2713, 0, 0.9083], ["In", "4i", 0.3634, 0, 0.5426], ["In", "4i", 0.4544, 0, 0.1808], ["Sn", "2a", 0, 0, 0], ["Sn", "4i", 0.0909, 0, 0.6396]], "relaxed_in": "r²SCAN", "starting_structure": "a calculated one from the Alexandria database"}, "values": {"mean_charges_e": {"In": 0.06, "Sn": -0.16}, "mean_basin_volumes_Å3": {"In": 25.9, "Sn": 29.0}}, "ground_state": {"method": "r²SCAN", "program": "our DFT code", "energy_above_hull_meV_per_atom": 75, "magnetic_order": "none"}, "notes_on_the_results": {"notes": ["The remaining notes are on the crystal's structure and ground state.", "The crystal's relaxation moved far from the starting structure."]}, "run_times": {"this_property": ["Our DFT code, r²SCAN single point with Bader charges (11 atoms, 400 k-points): 21 s on 16 vCPUs (AMD EPYC)."]}}